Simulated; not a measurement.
{"formula": "Al8Si", "space_group": "I4/mmm", "property": "Bader charges", "method": {"name": "r²SCAN, with Bader's analysis of the density", "program": "our DFT code", "known_error": "In our tests on over 100 crystals, our DFT code's and VASP's mean charges of an element differed by 0.01 e in the median, and by about 0.3 e at most, in perchlorates, where our DFT code's match a calculation with all the electrons."}, "notes": ["Sites are numbered by element in the order of the structure's list, and are given only where an element's atoms differ by 0.05 e or more.", "A Bader charge is not an oxidation state: in a salt it's usually smaller, and in an alloy it also counts how the atoms share the space.", "Our own script averages the atoms' charges, and gives any maximum of the density on a bond between two like atoms of a non-metal or metalloid to those atoms.", "Electrons between the atoms, as in an electride, count as an atom's unless the density has a maximum there."], "values": {"mean_charges_e": {"Al": 0.2, "Si": -1.6}, "charges_of_unlike_sites_e": {"Al1": 0.24, "Al2": 0.16}, "mean_basin_volumes_Å3": {"Al": 14.7, "Si": 22.9}}, "structure": {"cell": {"a": 8.403, "c": 3.987}, "sites": [["Al", "8h", 0.3341, 0.3341, 0], ["Al", "8i", 0.3322, 0, 0], ["Si", "2a", 0, 0, 0]], "relaxed_in": "r²SCAN", "starting_structure": "a calculated one from the Alexandria database"}, "ground_state": {"method": "r²SCAN", "program": "our DFT code", "energy_above_hull_meV_per_atom": 64, "magnetic_order": "none"}, "run_times": {"this_property": ["Our DFT code, r²SCAN single point with Bader charges (9 atoms, 648 k-points): 11 s on 4 vCPUs (AMD EPYC)."]}}